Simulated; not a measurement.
{"formula": "Ag2SiTe2Se", "space_group": "Cmc2_1", "property": "Seebeck coefficient against doping and temperature", "of": {"carriers": "holes"}, "method": {"name": "Boltzmann equation at a constant relaxation time, on r²SCAN's bands with spin–orbit coupling and without rVV10", "program": "The DFT code and BoltzTraP2 26.3.1", "known_error": "In our tests on 18 doped crystals with gaps under 1 eV in r²SCAN, it missed 76 measured coefficients by 24 μV/K in the median, and nine in ten by under 100."}, "notes": ["BoltzTraP2 interpolated the bands from 157 k-points that symmetry leaves distinct, and misses further points near the edges by about 2 meV.", "Each mass is that of one parabolic band with as many holes and the same conductivity or Seebeck coefficient. Those are of the holes alone, and count the undoped crystal's own among them.", "The values without an axis are for grains of all orientations side by side.", "While one sign of carrier conducts, the coefficient depends on how the relaxation time changes with energy, and not on its length. The second set of values has scattering in proportion to the density of states, which in doped crystals missed measurements by more, nearly always falling short, and sometimes had the wrong sign.", "Doping only moves the Fermi level in the static crystal's bands, which is crude at 10²¹ per cm³. Phonon drag and polarons are left out, and whether the crystal can be so doped or so heated isn't calculated.", "The remaining notes are on the crystal's structure and ground state.", "r²SCAN+rVV10 puts Cu's and Ag's filled d levels too high, so such a compound's gap is typically 0.6 to 1.1 eV too narrow, and can close."], "caution": "Some of these results are doubtful; see the notes after them.", "values": {"net_doping_per_cm3": [1e+18, 1e+19, 1e+20, 1e+21], "seebeck_coefficient_microvolt_per_K": {"300 K": [490, 297, 130, 46], "600 K": [576, 398, 211, 86], "900 K": [33, 424, 270, 115]}, "seebeck_coefficient_with_scattering_by_density_of_states_microvolt_per_K": {"300 K": [410, 221, 84, 1], "600 K": [309, 323, 146, 13], "900 K": [-350, 92, 189, 35]}, "seebeck_coefficient_by_axis_microvolt_per_K": {"a": {"300 K": [488, 295, 124, 28], "600 K": [573, 383, 193, 63], "900 K": [264, 423, 246, 91]}, "b": {"300 K": [489, 298, 148, 52], "600 K": [599, 424, 240, 89], "900 K": [28, 446, 293, 119]}, "c": {"300 K": [497, 303, 134, 68], "600 K": [568, 417, 234, 117], "900 K": [-179, 412, 304, 144]}}, "conductivity_over_relaxation_time_1e18_per_ohm_m_s": {"300 K": [0.037, 0.37, 3.3, 24], "600 K": [0.032, 0.31, 3.0, 23], "900 K": [0.1, 0.28, 2.6, 21]}, "conductivity_over_relaxation_time_by_axis_1e18_per_ohm_m_s": {"a": {"300 K": [0.071, 0.7, 6.3, 31], "600 K": [0.058, 0.57, 5.2, 30], "900 K": [0.12, 0.46, 4.2, 27]}, "b": {"300 K": [0.017, 0.17, 1.5, 19], "600 K": [0.017, 0.16, 1.6, 17], "900 K": [0.06, 0.17, 1.6, 15]}, "c": {"300 K": [0.023, 0.23, 2.1, 22], "600 K": [0.022, 0.21, 2.1, 22], "900 K": [0.12, 0.23, 2.1, 21]}}, "undoped_seebeck_coefficient_microvolt_per_K": {"600 K": -330, "900 K": -146}, "undoped_seebeck_coefficient_with_scattering_by_density_of_states_microvolt_per_K": {"600 K": -523, "900 K": -351}, "undoped_seebeck_coefficient_by_axis_microvolt_per_K": {"a": {"600 K": -29, "900 K": 97}, "b": {"600 K": -362, "900 K": -155}, "c": {"600 K": -497, "900 K": -309}}, "undoped_conductivity_over_relaxation_time_1e18_per_ohm_m_s": {"600 K": 0.0088, "900 K": 0.11}, "undoped_conductivity_over_relaxation_time_by_axis_1e18_per_ohm_m_s": {"a": {"600 K": 0.0079, "900 K": 0.1}, "b": {"600 K": 0.0051, "900 K": 0.065}, "c": {"600 K": 0.013, "900 K": 0.15}}, "undoped_carriers_of_each_sign_per_cm3": {"600 K": 5.6e+16, "900 K": 1.3e+18}, "fermi_level_below_the_valence_band_top_eV": {"300 K": [-0.08, -0.02, 0.07, 0.28], "600 K": [-0.22, -0.1, 0.03, 0.26], "900 K": [-0.35, -0.22, -0.03, 0.23]}, "conductivity_mass_in_electron_masses": {"300 K": [0.76, 0.77, 0.85, 1.2], "600 K": [0.89, 0.9, 0.94, 1.2], "900 K": [1.0, 1.0, 1.1, 1.4]}, "seebeck_mass_in_electron_masses": {"300 K": [0.98, 0.99, 1.1, 1.6], "600 K": [1.1, 1.1, 1.1, 1.5], "900 K": [1.2, 1.2, 1.2, 1.4]}, "highest_power_factor_over_relaxation_time_1e10_W_per_m_K2_s": {"300 K": 5.6, "600 K": 17, "900 K": 28}, "doping_at_that_power_factor_per_cm3": {"300 K": 9e+19, "600 K": 1e+21, "900 K": 7e+20}, "seebeck_coefficient_at_that_power_factor_microvolt_per_K": {"300 K": 137, "600 K": 86, "900 K": 139}, "with_a_coefficient_of_at_least_100_microvolt_per_K": {"highest_power_factor_over_relaxation_time_1e10_W_per_m_K2_s": {"600 K": 17}, "doping_at_that_power_factor_per_cm3": {"600 K": 7e+20}, "seebeck_coefficient_at_that_power_factor_microvolt_per_K": {"600 K": 101}}, "gap_of_these_bands_eV": 0.62}, "structure": {"cell": {"a": 13.035, "b": 7.463, "c": 6.873}, "sites": [["Ag", "8b", 0.1475, 0.1585, 0], ["Si", "4a", 0, 0.355, 0.4885], ["Te", "8b", 0.1591, 0.1973, 0.3965], ["Se", "4a", 0, 0.3593, 0.8442]], "relaxed_in": "r²SCAN+rVV10", "starting_structure": "a calculated one from the Alexandria database"}, "ground_state": {"method": "r²SCAN+rVV10", "program": "dft", "energy_above_hull_meV_per_atom": 69, "magnetic_order": "none"}, "notes_on_the_results": {"notes": ["The undoped crystal's own electrons and holes change the coefficient by 10 μV/K or more up to 10¹⁸ per cm³ at 600 K and up to 10¹⁹ at 900 K, and the second set's often at heavier doping and lower temperature too. Those values hang on the gap, and on giving electrons and holes the same relaxation time. r²SCAN usually makes a gap too narrow. HSE06 gives these bands a gap of 1.03 eV.", "The bands have a gap of 0.62 eV, against a gap of 0.68 eV without spin–orbit coupling.", "Within 0.3 eV of their top, the valence bands have maxima at a point near k = (1, 0.2, 0) (2 valleys, in one spin–orbit branch) and at the zone-boundary point k = (1, 0, 0) (one valley, in one spin–orbit branch, 0.04 eV lower). Here k is in the reciprocal axes of the conventional cell. Valleys with a barrier of under 15 meV between them count as one. Where the coupling parts the spins, a valley that is named for a point may lie beside it.", "The undoped values hang on the gap, and the coefficient above all on the assumption that electrons and holes have the same relaxation time. At 600 K they hold only for a perfect crystal, since a real one's defects can outnumber so few carriers. At 300 K the gap is too wide for the sums to give them.", "The highest power factor is sought among the dopings of 10¹⁷ to 10²¹ per cm³ that give the coefficient the carriers' own sign, and leave the Fermi level within 0.5 eV of the gap. At 600 K it is still rising at one of those limits. At 600 K its coefficient is under 100 μV/K in size, so the carriers' own conduction of heat would leave a poor thermoelectric."]}, "run_times": {"this_property": ["r²SCAN single point, 2 runs (12 atoms): 16 s (36 k-points) and 29 s (120 k-points) on 4 vCPUs (AMD EPYC).", "r²SCAN single point with band energies (12 atoms, 72 k-points, bands at 86 k-points): 23 s on 16 vCPUs (AMD EPYC).", "r²SCAN single point with band energies (12 atoms, 72 k-points, bands at 22 k-points): 28 s on 4 vCPUs (AMD EPYC).", "r²SCAN+SOC single point with band energies, 4 runs (12 atoms, 72 k-points): from 22 s (bands at 12 k-points) to 80 s (bands at 96 k-points) on 16 vCPUs (AMD EPYC), summing to 3.3 min.", "BoltzTraP2, band interpolation and Boltzmann transport (12 atoms, 14 bands, 157 irreducible k-points): 10 s on 4 vCPUs (AMD EPYC).", "BoltzTraP2, band interpolation and search for valleys (12 atoms, 14 bands, 157 irreducible k-points): 8 s on 4 vCPUs (AMD EPYC).", "Together these used 64 vCPU-minutes."]}}